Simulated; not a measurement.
{"formula": "GaAlAs2", "space_group": "R3m", "property": "vacancy", "of": {"defect": "As vacancy", "site": ["As", "3a", 0, 0, 0.6247], "charge": 0}, "method": {"name": "r²SCAN supercell, relaxed in a fixed cell", "program": "dft", "known_error": "In 25 pure metals the vacancy's energy was 0.3 eV from the measured one on average and up to 1.1 eV off, and five vacancies other than O's in compounds with a gap were 0.2 to 1.1 eV too low; no alloy or metallic compound was checked, and of magnetic compounds only two oxides, whose O vacancies were 0.3 and 0.9 eV too high."}, "notes": ["It is in a supercell of 64 atoms that repeats every 11.3 Å.", "In the compound the chemical potential of As is at most its element's, and wherever it is lower, the vacancy costs less by as much.", "Only the neutral defect was calculated, though in a crystal with a gap a charged one may cost less.", "An element's sites are numbered in the order in which the structure lists them.", "The remaining notes are on the crystal's structure and ground state.", "The gap in r²SCAN is typically 20 to 30% too narrow, by our tests."], "structure": {"cell": {"a": 4.012, "c": 19.652}, "sites": [["Ga", "3a", 0, 0, 0], ["Al", "3a", 0, 0, 0.4995], ["As", "3a", 0, 0, 0.125], ["As", "3a", 0, 0, 0.6247]], "relaxed_in": "r²SCAN", "starting_structure": "a calculated one from the Materials Project"}, "values": {"formation_energy_with_its_atom_put_in_its_element_eV": 4.11, "the_same_with_no_atom_moved_eV": 4.36, "element_as": "black As (space group Cmce, not its usual form)", "change_of_net_moment_muB": 1.0}, "ground_state": {"method": "r²SCAN", "program": "dft", "energy_above_hull_meV_per_atom": 3, "magnetic_order": "none"}, "notes_on_the_results": {"notes": ["Of the sites that DFT relaxed, the cheapest is As2.", "Relaxing moves the nearest atoms: 3 Ga by 0.23 Å inwards on average; 1 Al by 0.21 Å inwards.", "The crystal's gap in r²SCAN is 1.34 eV, and the vacancy leaves 1.0 electrons in it, about 0.8 eV above the valence band (from 0.7 to 1.2 eV in this cell), and 1.0 empty states in it, about 1.0 eV above the valence band (from 0.7 to 1.2 eV in this cell). Further empty levels lie down to about 0.2 eV under the conduction band.", "The final run's finer k-points raised the vacancy's energy by 0.18 eV, which is included. A learned potential (PET-OMat) gave DFT its first guesses, and found no other low minimum by pushing the atoms around this vacancy. Also relaxed: As1, 0.34 eV higher (its largest move is Ga's 0.28 Å and its highest filled level lies about 0.9 eV above the valence band)."]}, "run_times": {"this_property": ["The learned potential PET-OMat, relaxations of a supercell with a vacancy (63 atoms, 2 defect positions): 53 s on 16 vCPUs (AMD EPYC).", "r²SCAN relaxation in a fixed cell, 5 runs (4 k-points): from 15 s (63 atoms, 4 steps) to 35 s (63 atoms, spin-polarised, 2 steps) on 16 vCPUs (AMD EPYC), summing to 1.9 min.", "r²SCAN single point, 7 runs (63 atoms, spin-polarised): from 22 s (4 k-points) to 78 s (3×3×3 k-mesh) on 16 vCPUs (AMD EPYC), summing to 4.1 min.", "r²SCAN single point, 2 runs (4 atoms): 4 s (64 k-points) and 6 s (432 k-points) on 4 vCPUs (Intel Xeon 6975P-C).", "Together these used 1.9 vCPU-hours.", "Its runs, timed or not, include those on the perfect crystal, but not any shared ones behind its element's energy."]}}